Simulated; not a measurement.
{"material": "amorphous Si₅₈Al₄₂ oxynitride with 28% N", "family": "silicate glasses and oxynitrides", "design": {"base": "Si", "second": "Al", "second_percent": 42, "third": null, "third_percent": 0, "fourth": null, "fourth_percent": 0, "nitrogen": 28}, "nominal_atomic_percent": {"Al": 16.34, "N": 17.11, "O": 43.99, "Si": 22.57}, "method": "One cell of this glass, which learned potentials quenched from the melt and DFT then relaxed. One cell's values scatter about the glass's. Springs kept the hot anions from pairing. So fast a quench leaves more disorder than a real glass has, and the composition may really crystallise or unmix. VASP then calculated the cells in r²SCAN+rVV10 at one k-point, without spin. A cell counts as relaxed if no force is over 0.15 eV/Å. A learned potential proposes how the ions follow a strain or a field, and directions in which it slides are pinned. That can leave one cell's modulus a fifth too high. The moduli are Voigt's averages, an upper bound. Neighbours are counted within 1.32 times the cation's usual distance to its three nearest anions, and their means are over the cations. The mean bond length averages each kind of bond's median. The formation energy is from the elements' crystals and molecules, whose runs had their own cutoff and k-meshes, with no correction. The electrons' responses are plain r²SCAN's. The spectrum is of independent electrons on a finer mesh, with the empty bands raised by HSE06's shift. Tauc's line is fitted where α is 30,000 to 200,000 per cm, and no gap is given where it ends well below the cells' lowest transitions. The index is at 633 nm, from ε∞ in a finite field, with that spectrum's dispersion.", "check_against_measurements": {"summary": "Against measurements on dense films and bulk glasses of oxides and oxynitrides, this method's mean error, and its root-mean-square error in a change, were: density 1% low and 5% (45 cases); Young's modulus 18% low and 21% (29 cases); index 1% high and 3% (34 cases); dielectric constant κ 3% low and 37% (76 cases); Tauc gap 13% low and 23% (31 cases, and 1 with no value). Over amorphous materials of all sorts, they were 1% high and 2% for 50 bond lengths, and 1% high and 13% for 53 coordination numbers. No formation energy or thermal conductivity was compared.", "properties": {"density": {"bar": "met", "least_change_taken_as_resolved": "12%"}, "Young's modulus": {"bar": "missed, with an error in a change of 21% (23% among films), against a bar of 11% and 64% for predicting no change", "least_change_taken_as_resolved": "26%"}, "refractive index": {"bar": "missed, with an error in a change of 4.1% among films, against a bar of 3.5% and 19% for predicting no change", "least_change_taken_as_resolved": "7%"}, "dielectric constant κ": {"bar": "missed, with an error in a change of 37% (45% among films), against a bar of 15% and 90% for predicting no change", "least_change_taken_as_resolved": "45%"}, "Tauc gap": {"bar": "missed, with an error in a change of 23%, against a bar of 9% and 39% for predicting no change", "least_change_taken_as_resolved": "26%"}, "mean bond length": {"bar": "missed, with an error in a change of 2.7% among films, against a bar of 2% and 22% for predicting no change", "least_change_taken_as_resolved": "4%"}, "mean coordination number": {"bar": "missed, with an error in a change of 13% (15% among films), against a bar of 10% and 69% for predicting no change", "least_change_taken_as_resolved": "17%"}}}, "atoms_in_the_cell": {"Al": 17, "N": 17, "O": 44, "Si": 22}, "density_g_per_cm3": 2.899, "youngs_modulus_gpa": 146.722, "mean_coordination": 4.128, "mean_bond_length_angstrom": 1.736, "formation_energy_ev_per_atom": -2.453, "bulk_modulus_gpa": 105.569, "shear_modulus_gpa": 57.839, "failures": [], "structure_from_the_learned_potential": {"cubic_cell_side_angstrom": 10.519, "positions_angstrom": {"Al": [[5.642, 7.825, 4.479], [5.094, 1.576, 7.142], [6.557, 4.239, 2.692], [4.405, 0.367, 4.032], [2.085, 7.141, 7.032], [9.274, 5.67, 8.594], [1.208, 4.687, 0.11], [1.352, 1.501, 7.521], [1.026, 4.207, 6.175], [9.2, 8.635, 8.12], [3.298, 8.599, 5.23], [8.7, 0.837, 7.194], [3.257, 2.651, 4.98], [4.045, 0.423, 9.856], [3.472, 4.917, 1.412], [5.285, 7.474, 7.327], [6.722, 0.686, 0.967]], "N": [[10.018, 8.707, 9.891], [2.751, 9.666, 9.696], [0.091, 9.806, 4.279], [4.866, 5.655, 7.181], [2.971, 4.47, 10.235], [1.711, 10.314, 6.975], [10.119, 1.7, 7.96], [7.033, 2.985, 3.946], [9.481, 9.604, 6.468], [8.999, 6.965, 7.33], [8.513, 2.076, 5.729], [3.897, 1.915, 0.362], [8.626, 7.637, 4.497], [3.564, 8.264, 7.189], [4.392, 2.939, 8.178], [4.052, 6.966, 4.845], [8.332, 10.212, 8.865]], "O": [[5.815, 0.081, 10.022], [5.974, 7.18, 0.423], [4.168, 0.277, 8.025], [6.17, 4.438, 9.283], [9.809, 5.696, 3.014], [4.147, 6.333, 2.015], [10.003, 0.862, 0.504], [4.451, 1.445, 5.495], [10.482, 4.391, 7.661], [8.034, 6.397, 9.606], [8.363, 7.209, 1.631], [4.008, 8.833, 1.299], [1.464, 8.089, 5.647], [6.171, 8.614, 8.301], [7.932, 9.984, 0.981], [7.128, 2.326, 0.376], [8.587, 3.864, 9.134], [0.046, 5.917, 9.981], [1.509, 9.429, 1.767], [3.968, 4.2, 4.905], [0.796, 4.192, 4.449], [7.785, 10.382, 4.419], [0.964, 1.214, 2.681], [4.863, 3.758, 2.049], [1.635, 4.85, 1.927], [2.723, 10.015, 4.015], [1.065, 7.487, 8.311], [7.091, 5.753, 3.372], [6.646, 0.708, 7.44], [0.308, 3.327, 10.138], [1.88, 7.387, 0.34], [10.16, 3.31, 2.099], [2.273, 5.504, 6.42], [8.084, 5.049, 5.719], [8.796, 1.344, 2.756], [5.977, 8.154, 2.83], [6.364, 3.374, 6.736], [7.306, 4.799, 0.992], [1.899, 2.634, 6.174], [2.179, 1.994, 8.951], [3.478, 1.925, 3.293], [5.486, 0.935, 2.336], [4.925, 9.434, 4.882], [6.574, 7.385, 5.968]], "Si": [[6.656, 10.082, 8.663], [3.89, 5.567, 5.736], [0.352, 4.499, 2.954], [9.146, 10.075, 10.422], [5.028, 7.615, 1.675], [4.385, 2.154, 1.929], [7.292, 3.747, 10.189], [3.331, 2.963, 9.545], [8.995, 9.321, 4.762], [1.302, 10.217, 3.158], [8.472, 6.603, 3.129], [8.116, 6.708, 5.951], [10.131, 1.69, 1.908], [7.43, 6.515, 0.514], [5.413, 4.219, 7.852], [8.036, 1.533, 4.18], [2.948, 9.645, 7.989], [0.637, 9.516, 5.93], [10.078, 3.112, 8.76], [2.524, 8.86, 0.629], [0.604, 7.475, 9.853], [7.53, 3.493, 5.557]]}}, "structure_relaxed_by_dft": {"cubic_cell_side_angstrom": 10.495, "positions_angstrom": {"Al": [[5.636, 7.804, 4.454], [5.1, 1.583, 7.124], [6.523, 4.243, 2.693], [4.413, 0.367, 4.022], [2.071, 7.124, 7.007], [9.261, 5.649, 8.565], [1.2, 4.667, 0.126], [1.35, 1.492, 7.504], [1.028, 4.192, 6.171], [9.179, 8.615, 8.106], [3.287, 8.582, 5.204], [8.674, 0.84, 7.175], [3.248, 2.633, 4.97], [4.046, 0.41, 9.84], [3.466, 4.916, 1.414], [5.265, 7.454, 7.299], [6.722, 0.674, 0.987]], "N": [[10.006, 8.682, 9.871], [2.741, 9.638, 9.667], [0.087, 9.788, 4.262], [4.855, 5.64, 7.159], [2.959, 4.46, 10.221], [1.714, 10.289, 6.944], [10.096, 1.686, 7.947], [7.013, 2.981, 3.93], [9.454, 9.587, 6.45], [8.992, 6.952, 7.305], [8.497, 2.07, 5.712], [3.891, 1.901, 0.362], [8.602, 7.633, 4.485], [3.55, 8.243, 7.163], [4.384, 2.928, 8.172], [4.046, 6.948, 4.824], [8.313, 10.183, 8.854]], "O": [[5.81, 0.073, 10.015], [5.959, 7.18, 0.4], [4.175, 0.273, 8.01], [6.157, 4.432, 9.267], [9.787, 5.706, 3.008], [4.15, 6.332, 2.005], [9.977, 0.865, 0.497], [4.447, 1.438, 5.485], [10.46, 4.381, 7.65], [8.024, 6.374, 9.576], [8.343, 7.206, 1.616], [4.002, 8.84, 1.3], [1.455, 8.066, 5.618], [6.152, 8.585, 8.276], [7.926, 9.939, 0.996], [7.122, 2.311, 0.385], [8.568, 3.85, 9.119], [0.042, 5.891, 9.965], [1.496, 9.415, 1.755], [3.964, 4.179, 4.887], [0.776, 4.182, 4.454], [7.749, 10.366, 4.401], [0.962, 1.231, 2.675], [4.846, 3.754, 2.047], [1.636, 4.844, 1.943], [2.717, 9.995, 4.003], [1.072, 7.454, 8.302], [7.056, 5.758, 3.369], [6.642, 0.705, 7.421], [0.304, 3.304, 10.133], [1.885, 7.362, 0.354], [10.118, 3.322, 2.1], [2.268, 5.489, 6.397], [8.064, 5.032, 5.708], [8.77, 1.336, 2.74], [5.985, 8.155, 2.812], [6.341, 3.351, 6.723], [7.28, 4.796, 0.998], [1.896, 2.62, 6.163], [2.177, 1.98, 8.932], [3.464, 1.914, 3.288], [5.479, 0.926, 2.344], [4.918, 9.406, 4.864], [6.556, 7.365, 5.947]], "Si": [[6.638, 10.052, 8.649], [3.887, 5.55, 5.711], [0.347, 4.503, 2.958], [9.131, 10.041, 10.405], [5.025, 7.619, 1.662], [4.373, 2.146, 1.926], [7.274, 3.736, 10.176], [3.321, 2.957, 9.534], [8.966, 9.314, 4.746], [1.296, 10.205, 3.145], [8.445, 6.604, 3.119], [8.101, 6.693, 5.935], [10.105, 1.702, 1.896], [7.412, 6.505, 0.502], [5.394, 4.211, 7.839], [8.009, 1.538, 4.163], [2.948, 9.622, 7.962], [0.632, 9.494, 5.909], [10.056, 3.094, 8.75], [2.517, 8.844, 0.625], [0.609, 7.446, 9.841], [7.509, 3.479, 5.543]]}}, "run_times": ["melt and quench on the learned potential PET-MAD-S 1.6 (with VASP's single points, to correct its pressure), 6 runs (98 to 103 atoms): 3,475 to 7,009 s each on 4 vCPUs (AMD EPYC, Intel Xeon).", "r²SCAN+rVV10 relaxation in VASP, 6 runs (98 to 103 atoms): 217 to 721 s each on 16 vCPUs (AMD EPYC, Intel Xeon).", "r²SCAN response to a field in VASP, 4 runs (98 to 103 atoms): 490 to 1,828 s each on 16 vCPUs (AMD EPYC, Intel Xeon).", "r²SCAN+rVV10 force constants in VASP, 4 runs (98 to 103 atoms): 412 to 626 s each on 16 vCPUs (AMD EPYC).", "r²SCAN+rVV10 elastic constants in VASP, 6 runs (98 to 103 atoms): 525 to 1,063 s each on 16 vCPUs (AMD EPYC, Intel Xeon).", "HSE06 levels in VASP, 4 runs (98 to 103 atoms): 112 to 265 s each on 16 vCPUs (AMD EPYC, Intel Xeon).", "r²SCAN optical spectrum in VASP, 4 runs (98 to 103 atoms): 319 to 670 s each on 16 vCPUs (AMD EPYC, Intel Xeon)."]}